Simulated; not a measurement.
{"formula": "K2LiAlF6", "space_group": "Fm-3m", "property": "lattice thermal conductivity", "of": {"temperature_K": 300}, "method": {"name": "the phonons' Boltzmann equation with three-phonon, four-phonon and isotope scattering, and wave-like tunnelling between branches, on forces from r²SCAN", "program": "The DFT code, phono3py 4.13 and FourPhonon 1.3, with our own scripts for the force constants", "known_error": "In our test of r²SCAN near 300 K on 7 crystals with such strongly damped phonons, it was typically a factor of 1.4 from the measured value, and mostly too low."}, "notes": ["The conductivity is a mean over directions, for the perfect lattice as it is at 0 K, whether or not that survives to this temperature.", "The force constants were fitted to the forces in 52 randomly displaced supercells, with Born charges found by perturbation theory with r²SCAN.", "The strongest bonds set the cubic forces' share, which says little of a loosely held atom.", "The carriers' medians are weighted by the heat that each mode carries, and that of the free path needn't be the product of the other two. These medians follow whichever modes still carry the heat, so more scattering can raise them.", "Branches are counted from the lowest at each wavevector.", "The phonons' mesh has 729 wavevectors, and a listed mode's share of the heat is that of all its equivalent wavevectors together. The modes nearest Γ also stand for the longer waves that the mesh misses, so their shares, and those of the lowest frequencies, depend on the mesh. The four-phonon rates are sampled at random, so the lifetime and share of a mode that is scattered mostly that way can be far off.", "Tunnelling between branches is in the conductivity, and is left out of the shares of the heat and of the medians.", "The grains' walls are taken to scatter every phonon.", "Wavevectors q are in the reciprocal axes of the conventional cell.", "The remaining notes are on the crystal's structure and ground state.", "The gap of a halide in r²SCAN is typically 25 to 35% too narrow, by our tests."], "caution": "Some of these results are doubtful; see the notes after them.", "structure": {"cell": {"a": 7.816}, "sites": [["K", "8c", 0.25, 0.25, 0.25], ["Li", "4a", 0, 0, 0], ["Al", "4b", 0.5, 0.5, 0.5], ["F", "24e", 0.2671, 0, 0]], "relaxed_in": "r²SCAN", "starting_structure": "a measured one from the Crystallography Open Database"}, "values": {"conductivity_W_per_m_K": 2.7, "isotopically_pure_conductivity_W_per_m_K": 2.7, "conductivity_in_100_nm_grains_W_per_m_K": 2.4, "frequency_below_which_heat_is_carried_in_100_nm_grains_cm-1": {"50%": 84, "90%": 320}, "percent_of_heat_by_the_lowest_three_branches_in_100_nm_grains": 76, "lattice_thermal_diffusivity_mm2_per_s": 0.94, "isochoric_heat_capacity_MJ_per_m3_K": 2.91, "heat_carriers": {"median_free_path_nm": 11, "median_speed_km_per_s": 3.4, "median_lifetime_ps": 3.2, "percent_of_heat_capacity_that_carries_half_the_heat": 1.1}, "frequency_below_which_heat_is_carried_cm-1": {"50%": 77, "90%": 226}, "percent_of_heat_by_frequency_cm-1": {"0 to 50": 19, "50 to 100": 51, "100 to 150": 14, "150 to 200": 6, "200 to 250": 1, "250 to 300": 0, "300 to 350": 2, "350 to 400": 3, "over 400": 5}, "percent_of_heat_by_branch": {"1": 21, "2": 27, "3": 31, "4": 2, "5": 2, "6": 2, "7 to 30": 15}, "modes_that_carry_the_most_heat": [{"branch": 3, "at": "q = (1/9, 1/9, 1/9)", "equivalent_wavevectors": 8, "frequency_cm-1": 50, "speed_km_per_s": 6.0, "lifetime_ps": 8.7, "percent_of_heat": 9.3}, {"branch": 3, "at": "q = (1/3, 1/9, 1/9)", "equivalent_wavevectors": 24, "frequency_cm-1": 86, "speed_km_per_s": 5.2, "lifetime_ps": 3.4, "percent_of_heat": 5.7}, {"branch": 1, "at": "q = (2/9, 0, 0)", "equivalent_wavevectors": 6, "frequency_cm-1": 36, "speed_km_per_s": 3.7, "lifetime_ps": 14, "percent_of_heat": 4.0}, {"branch": 2, "at": "q = (2/9, 0, 0)", "equivalent_wavevectors": 6, "frequency_cm-1": 36, "speed_km_per_s": 3.7, "lifetime_ps": 14, "percent_of_heat": 4.0}, {"branch": 2, "at": "q = (1/3, 1/9, 1/9)", "equivalent_wavevectors": 24, "frequency_cm-1": 55, "speed_km_per_s": 3.4, "lifetime_ps": 5.5, "percent_of_heat": 4.0}, {"branch": 3, "at": "q = (2/9, 2/9, 0)", "equivalent_wavevectors": 12, "frequency_cm-1": 77, "speed_km_per_s": 5.3, "lifetime_ps": 4.0, "percent_of_heat": 3.8}, {"branch": 2, "at": "q = (2/9, 2/9, 0)", "equivalent_wavevectors": 12, "frequency_cm-1": 51, "speed_km_per_s": 3.7, "lifetime_ps": 7.9, "percent_of_heat": 3.8}, {"branch": 1, "at": "q = (1/3, 1/9, 1/9)", "equivalent_wavevectors": 24, "frequency_cm-1": 48, "speed_km_per_s": 3.5, "lifetime_ps": 3.7, "percent_of_heat": 2.8}], "heat_capacity_weighted_anharmonic_linewidth_percent_of_frequency": 5.1, "that_linewidth_without_four_phonon_scattering_percent": 3.1, "cubic_forces_at_classical_thermal_displacements_percent_of_harmonic": 19, "four_phonon_percent_of_heat_carrying_phonons_scattering": 17, "tunnelling_percent_of_conductivity": 17}, "ground_state": {"method": "r²SCAN", "program": "dft", "energy_above_hull_meV_per_atom": 0, "magnetic_order": "none"}, "notes_on_the_results": {"notes": ["The conductivity would be 20% higher without four-phonon scattering, and 1% higher in the relaxation-time approximation.", "Our own correction for the longest sound waves, which phono3py's mesh samples poorly, gives 11% of the conductivity.", "Tunnelling isn't calculated again for the mean values without four-phonon scattering, with one isotope of each element and in grains, but is held at 0.45 W/(m K).", "By the fitted force constants, the lowest optical mode at Γ is 125 cm⁻¹, with 100% of its kinetic energy on F; and the lowest mode of the waves that double the cell, at L, is 85 cm⁻¹, moving the atoms mostly across the wavevector, with 54% of its kinetic energy on F, 32% on K and 14% on Al.", "At 300 K its phonons are strongly damped. Heat then also shifts their frequencies, which is left out, and can change the value by a third or more.", "A separate calculation of its harmonic spectrum, by frozen waves, found no imaginary mode at its own wavevectors."]}, "run_times": {"this_property": ["Drawing of randomly displaced supercells: 1 s on 4 vCPUs (AMD EPYC).", "r²SCAN single point, 54 runs: from 9 s (30 atoms, 12 k-points) to 29 s (50 atoms, 9 k-points) on 4 vCPUs (AMD EPYC), summing to 18 min.", "r²SCAN single point, 2 runs (50 atoms, 12 k-points): 12 to 14 s each on 16 vCPUs (AMD EPYC).", "r²SCAN DFPT permittivity and Born charges with their ground state (10 atoms, 4×4×4 k-mesh, further k-points of its own for the field's response): 10 s on 4 vCPUs (AMD EPYC).", "phono3py and FourPhonon, phonon Boltzmann transport with three-phonon scattering and randomly sampled four-phonon processes, after a fit of force constants to given forces (10 atoms, 729 three-phonon q-points): 37 s on 16 vCPUs (Intel Xeon).", "Together these used 88 vCPU-minutes."]}}